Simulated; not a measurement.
{"formula": "C34H42Si4", "space_group": "P-1", "property": "effective masses", "method": {"name": "r²SCAN+rVV10 without spin–orbit coupling or phonons, as the bare bands' conductivity masses, averaged over each edge's carriers at 300 K", "program": "The DFT code and BoltzTraP2 26.3.1"}, "notes": ["A carrier's mass is the harmonic mean over directions.", "The distance to the next band is the least at one k-point, among the states within 0.1 eV of the edge.", "A density-of-states mass gives the effective density of states at 300 K, and can lie under the conductivity mass where a band isn't parabolic.", "Values are capped at 50 mₑ. A heavier mass is only rough, and the interpolation's noise can make it far too light.", "Coordinates of k are in the reciprocal axes of the conventional cell."], "caution": "Some of these results are doubtful; see the notes after them.", "values": {"electron_mass_mₑ": 2.3, "electron_masses_by_direction_mₑ": {"at 2° from a": 0.85, "at 14° from the normal to the ac plane": 8.8, "at 3° from the normal to the ab plane": 39}, "electron_density_of_states_mass_mₑ": 2.8, "effective_density_of_conduction_states_at_300_K_per_cm3": 1.2e+20, "conduction_bottom_at": "zone-boundary point k = (0.5, −0.5, 0)", "distance_to_the_next_conduction_band_eV": 1.34, "hole_mass_mₑ": 6.0, "hole_masses_by_direction_mₑ": {"at 3° from [1−10]": 3.1, "at 27° from the normal to the bc plane": 6.2, "normal to the ab plane": "over 50"}, "hole_density_of_states_mass_mₑ": 4.5, "effective_density_of_valence_states_at_300_K_per_cm3": 2.4e+20, "valence_top_at": "zone-boundary point k = (0, 0.5, 0)", "distance_to_the_next_valence_band_eV": 0.9}, "structure": {"cell": {"a": 5.644, "b": 11.082, "c": 13.824, "alpha": 99.89, "beta": 93.33, "gamma": 103.6}, "sites": [["Si", "2i", 0.1702, 0.1129, 0.2162], ["Si", "2i", 0.1962, 0.696, 0.3873], ["C", "2i", 0.0158, 0.4057, 0.0563], ["C", "2i", 0.0156, 0.3258, 0.7234], ["C", "2i", 0.0048, 0.7007, 0.4932], ["C", "2i", 0.0389, 0.311, 0.1099], ["C", "2i", 0.0878, 0.9742, 0.7244], ["C", "2i", 0.0732, 0.2298, 0.1546], ["C", "2i", 0.1965, 0.6096, 0.0085], ["C", "2i", 0.182, 0.341, 0.7881], ["C", "2i", 0.2124, 0.515, 0.0656], ["C", "2i", 0.2696, -0.0019, 0.1214], ["C", "2i", 0.3413, 0.5604, 0.3825], ["C", "2i", 0.3978, 0.7167, 0.0182], ["C", "2i", 0.3856, 0.3594, 0.8584], ["C", "2i", 0.3998, 0.2674, 0.9176], ["C", "2i", 0.4242, 0.5332, 0.1309], ["C", "2i", 0.4322, 0.201, 0.3102], ["C", "2i", 0.4334, 0.8476, 0.3973], ["H", "2i", -0.0827, 0.7794, 0.4986], ["H", "2i", 0.0417, 0.057, 0.7028], ["H", "2i", 0.1396, 0.3866, 0.5165], ["H", "2i", 0.127, 0.9152, 0.6587], ["H", "2i", 0.1323, 0.9589, 0.0577], ["H", "2i", 0.2105, 0.4704, 0.3517], ["H", "2i", 0.1159, 0.7105, 0.5628], ["H", "2i", 0.2558, 0.0079, 0.7749], ["H", "2i", 0.2466, 0.1855, 0.9113], ["H", "2i", 0.2987, 0.9187, 0.1538], ["H", "2i", 0.4977, 0.5708, 0.3391], ["H", "2i", 0.4079, 0.5572, 0.4577], ["H", "2i", 0.387, 0.7864, 0.9731], ["H", "2i", 0.3798, 0.2738, 0.3624], ["H", "2i", 0.4412, 0.0416, 0.0943], ["H", "2i", 0.3505, 0.9278, 0.4008], ["H", "2i", 0.436, 0.4615, 0.1739], ["H", "2i", 0.4389, 0.1346, 0.5363], ["H", "2i", 0.4113, 0.7533, 0.7249], ["H", "2i", 0.492, 0.1361, 0.3518], ["H", "2i", 0.5395, 0.8445, 0.3337]], "relaxed_in": "r²SCAN+rVV10", "starting_structure": "a measured one from the Crystallography Open Database"}, "ground_state": {"method": "r²SCAN+rVV10", "program": "dft", "energy_above_hull_meV_per_atom": 175, "magnetic_order": "none"}, "notes_on_the_results": {"notes": ["Holes, whose edge lies at the zone-boundary point k = (0, 0.5, 0): 3.14 mₑ at 3° from [1−10], 6.23 at 27° from the normal to the bc plane and 57 normal to the ab plane, with a harmonic mean of 6.05. Their density-of-states mass, with all bands and valleys, is 4.51 mₑ. At the edge's own wavevector, the next band lies 0.95 eV lower. Among the states within 0.1 eV of the edge, that vertical distance falls to about 0.90 eV.", "The remaining notes are on the crystal's structure and ground state.", "The crystal's relaxation moved far from the starting structure.", "Its volume ends 10% smaller and its cell's a ends 7% shorter than in the measured structure from which it began. The calculation leaves out thermal and zero-point expansion.", "In our tests on crystals of molecules, so narrow a gap in r²SCAN+rVV10 was typically 25 to 40% narrower than HSE06's, which may itself be too narrow."], "on_the_method": {"known_error": "We have no test on crystals of molecules or on bands as narrow as its holes', whose masses depend strongly on the functional, and whose real carriers often hop as small polarons."}}, "run_times": {"this_property": ["r²SCAN+rVV10 single point with band energies, 5 runs (80 atoms, 16 k-points): from 13 s (bands at 43 k-points) to 2.8 min (bands at 290 k-points) on 16 vCPUs, summing to 6.2 min.", "BoltzTraP2, band interpolation and Boltzmann transport (80 atoms, 2 bands, 555 irreducible k-points): 4 s on 4 vCPUs (AMD EPYC).", "Together these used 1.7 vCPU-hours."]}}